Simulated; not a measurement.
{"formula": "KTbP4O12", "space_group": "P2_1", "property": "large polarons", "method": {"name": "r²SCAN, by Fröhlich's model and Feynman's solution of it, from the band masses, the Born charges and the vibrations at Γ", "program": "our DFT code", "known_error": "In our tests on six simple semiconductors and halides, the electrons' coupling lay within 20% of the value that follows from measurements in five (listed by Devreese, arXiv:cond-mat/0004497) and was half of it in CuCl (whose measured phonon we took from memory), and holes, edges of d or f bands and compounds of Pb, Bi or Po weren't tested; none of those tests used our PAW files with 4f in the core."}, "notes": ["With 4f held in the core, the band edges are those of the other electrons, and the real crystal may have a 4f level between them.", "Masses are in electron masses, at the polar phonons' energy from each band edge, and α is the Fröhlich coupling. The model leaves out short-range forces, which can trap a carrier whatever its α.", "Here k is in the reciprocal vectors of the cell that is given.", "The remaining notes are on the crystal's structure and ground state.", "Tb is calculated as trivalent, with its 4f electrons held in the core, so their moment and levels are left out. Its PAW file is pslibrary's, regenerated with an added f projector that was set by agreement with VASP.", "Tb's filled 4f level can really lie above the anions' bands, and narrow the gap greatly.", "The gap in r²SCAN is usually too narrow, unless a real 4f level lies inside it."], "values": {"electron_frohlich_coupling": 2.92, "electron_polaron_binding_meV": 173, "electron_polaron_mass_m_e": 1.0, "hole_frohlich_coupling": 8.76, "hole_polaron_binding_meV": null, "hole_polaron_mass_m_e": null, "mean_longitudinal_polar_phonon_meV": 57}, "structure": {"cell": {"a": 7.245, "b": 8.323, "c": 7.88, "beta": 91.68}, "sites": [["K", "2a", 0.2326, -0.0015, 0.2802], ["Tb", "2a", 0.2631, 0.3131, 0.757], ["P", "2a", 0.0637, 0.9377, 0.9044], ["P", "2a", 0.1158, 0.5656, 0.4006], ["P", "2a", 0.4009, 0.7304, 0.9022], ["P", "2a", 0.4978, 0.4637, 0.3803], ["O", "2a", 0.0264, 0.7205, 0.3529], ["O", "2a", 0.0363, 0.4254, 0.279], ["O", "2a", 0.074, 0.4097, 0.962], ["O", "2a", 0.1106, 0.509, 0.5791], ["O", "2a", 0.1805, 0.0835, 0.9274], ["O", "2a", 0.1886, 0.7804, 0.8895], ["O", "2a", 0.3243, 0.577, 0.3423], ["O", "2a", 0.3334, 0.0659, 0.615], ["O", "2a", 0.4136, 0.5678, 0.8261], ["O", "2a", 0.4655, 0.363, 0.533], ["O", "2a", 0.4739, 0.7594, 0.0782], ["O", "2a", 0.4903, 0.3551, 0.214]], "relaxed_in": "r²SCAN", "starting_structure": "a calculated one from the Materials Project"}, "ground_state": {"method": "r²SCAN", "program": "our DFT code", "energy_above_hull_meV_per_atom": 0, "magnetic_order_without_4f_moments": "none"}, "notes_on_the_results": {"notes": ["ε∞ is 2.59 and ε₀ is 6.65, and 1/ε∞ − 1/ε₀, as a mean over directions, is 0.236. The longitudinal polar modes that screen most lie between 23 and 163 meV. One mean stands for them only roughly.", "Electrons, at Γ: the conductivity mass is 0.54, and α uses ⟨√m⟩² = 0.54. Summed over the polar modes, α is 2.92, and with a mean phonon of 57 meV the length √(ħ/2mω) is 11.2 Å. The polaron is bound by 173 meV, and its mass is 1.0.", "Holes, at the zone-boundary point k = (0.5, 0, −0.5): the conductivity mass is 5.3, and α uses ⟨√m⟩² = 5.1, over 2 bands. Summed over the polar modes, α is 8.76, and with a mean phonon of 58 meV the length √(ħ/2mω) is 3.6 Å. The polaron is bound by 645 meV, and its mass is 470. With the band's anisotropy, the coupling adds to the polaron's mass, to first order, as α = 11.40 would in a round band. The bands' mixing, which is left out, would make the polaron heavier. By direction and band, the masses run from about 2.0 to 25 or more, so one mass stands for them only roughly. The polaron's binding and mass count as no value, since so strongly coupled a carrier may well trap itself and hop, which a large polaron's model doesn't describe. Many carriers would lie further from the edge than the band was followed, so the conductivity mass and the polaron's mass are rough. At Γ the valence bands are within 0.04 eV of this edge, which a parabola with that conductivity mass wouldn't be, so the holes' values are rough.", "Each band within 0.12 eV of an edge is calculated out to 0.4 Å⁻¹ from it, and interpolated smoothly between the calculated directions. The conductivity mass is from the carriers' mean squared speed in those bands, by Boltzmann's weights. Their kT is set to two fifths of the phonons' energy, so that a parabolic band's current would be carried at that energy.", "For the coupling and the range of masses, a band is taken as a parabola in each direction, which understates α and the polaron's mass where it flattens further out. Where it doesn't reach the phonons' energy, the parabola is fitted where it comes nearest to that, and is rough. In the coupling, a split-off band counts by its Boltzmann factor at 300 K, or is left out if it's over 0.04 eV away and flat in some direction. A polaron's mass is the conductivity mass times the factor that Feynman's whole solution gives for the ellipsoid that best fits its band."]}, "run_times": {"this_property": ["Our DFT code, r²SCAN DFPT Γ-point phonons, permittivity and Born charges with their ground state (36 atoms, 24 k-points): 60 min on 16 vCPUs (Intel Xeon).", "Our DFT code, r²SCAN single point with band energies, 2 runs (36 atoms, 24 k-points, bands at 105 k-points): 31 to 32 s each on 16 vCPUs (AMD EPYC).", "Together these used 16 vCPU-hours."]}}